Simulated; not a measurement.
{"formula": "Gd3BiO7", "space_group": "Cmcm", "property": "electric field gradients and quadrupole couplings", "method": {"name": "r²SCAN", "program": "dft", "known_error": "In our tests on 74 crystals, none a known magnet or with a U, 83 quadrupole couplings lay typically 10% from the measured ones, but small ones can be far off, and in four salts with nearly degenerate d orbitals Fe's Mössbauer splittings were mostly 1.6 to 3 times too large."}, "notes": ["The gradients are for atoms at rest. Vzz is the tensor's principal value of largest size. A coupling is the size of eQVzz/h, for the isotope's tabulated quadrupole moment Q (Stone, IAEA, INDC(NDS)-0833, 2021, and for Bi arXiv:2503.19488). A site's number counts its element's sites in the structure's order. The gradients are calculated with harder PAW data than usual, which can change the gradients at elements other than Bi by about a tenth.", "Spin–orbit coupling is left out, which can move the gradients at and beside Gd and Bi. In our tests it moved some heavy elements' by next to nothing, and Bi's in Bi₂Se₃ by over half.", "The gradient at Gd1 and Gd2 is less sure than the known error says: in our tests on three metals, Gd's was 0.4 to 1.6 times the measured one.", "The gradients are those of the magnetic state, whose order, uneven filling of the orbitals or slight distortion can give a site a gradient or an asymmetry that the structure's symmetry forbids. Where it makes a site's atoms differ, the largest is given. An NQR line leaves out the hyperfine field of that order, which would split it.", "The remaining notes are on the crystal's structure and ground state.", "The gap in r²SCAN is typically 20 to 30% too narrow, by our tests.", "r²SCAN can choose the wrong magnetic order, or give one to a crystal that really has none."], "caution": "Some of these results are doubtful; see the notes after them.", "values": {"sites": {"Gd1": {"Vzz_1e21_V_per_m2": -18.1, "asymmetry": 0.82, "isotope": "155Gd", "quadrupole_coupling_size_MHz": 556, "highest_NQR_line_MHz": 307}, "Gd2": {"Vzz_1e21_V_per_m2": -15.4, "asymmetry": 0.73, "isotope": "155Gd", "quadrupole_coupling_size_MHz": 474, "highest_NQR_line_MHz": 257}, "Bi": {"Vzz_1e21_V_per_m2": 31.7, "asymmetry": 0.35, "Vzz_axis": "at 78° to its shortest bond (to O)", "isotope": "209Bi", "quadrupole_coupling_size_MHz": 323, "highest_NQR_line_MHz": 53.4}, "O1": {"Vzz_1e21_V_per_m2": -2.74, "asymmetry": 0.82, "isotope": "17O", "quadrupole_coupling_size_MHz": 1.69, "highest_NQR_line_MHz": 0.462}, "O2": {"Vzz_1e21_V_per_m2": -7.13, "asymmetry": 0.69, "isotope": "17O", "quadrupole_coupling_size_MHz": 4.42, "highest_NQR_line_MHz": 1.23}, "O3": {"Vzz_1e21_V_per_m2": -0.96, "asymmetry": 0.58, "isotope": "17O", "quadrupole_coupling_size_MHz": 0.593, "highest_NQR_line_MHz": 0.168}, "O4": {"Vzz_1e21_V_per_m2": 9.49, "asymmetry": 0.14, "isotope": "17O", "quadrupole_coupling_size_MHz": 5.87, "highest_NQR_line_MHz": 1.75}}}, "structure": {"cell": {"a": 7.6, "b": 10.774, "c": 7.704}, "sites": [["Gd", "4a", 0, 0, 0], ["Gd", "8g", 0.2342, 0.2648, 0.25], ["Bi", "4b", 0, 0.5, 0], ["O", "4c", 0, 0.1366, 0.25], ["O", "4c", 0, 0.4202, 0.25], ["O", "4c", 0, 0.8698, 0.25], ["O", "16h", 0.2052, 0.3744, 0.5298]], "relaxed_in": "r²SCAN", "starting_structure": "a guess, made by putting other elements into another crystal's structure, and relaxing or resizing it with learned potentials"}, "ground_state": {"method": "r²SCAN", "program": "dft", "energy_above_hull_meV_per_atom": 7, "magnetic_order": "antiferromagnetic", "kind_of_order_is_decided_in_this_method": false}, "notes_on_the_results": {"notes": ["By Löwdin's projections, Bi's p orbital along the axis of Vzz holds 0.55 electrons, and the two across it 0.57 each on average. These counts move charge from anions to cations, so they compare only between sites with like neighbours, and to about 0.03 electron. In our tests an imbalance of under 0.2 electron followed the gradient poorly.", "Where the asymmetry is near 1, Vzz's sign and axis say little.", "The remaining notes are on the crystal's structure and ground state.", "The crystal lies 7 meV per atom above another structure of this formula, one built by analogy with a form of Gd₃TaO₇, in space group P-1.", "The magnetic order is undecided, since the lowest states are too close to rank with confidence."]}, "run_times": {"this_property": ["r²SCAN single point with electric field gradients (22 atoms, 128 k-points, spin-polarised, 800 eV cutoff): 2.5 min on 16 vCPUs (AMD EPYC).", "r²SCAN single point (22 atoms, 128 k-points, spin-polarised): 93 s on 16 vCPUs (AMD EPYC).", "Together these used 65 vCPU-minutes."]}}